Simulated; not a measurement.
{"formula": "La2AuZn7", "space_group": "P-4m2", "property": "electric field gradients and quadrupole couplings", "method": {"name": "r²SCAN", "program": "dft", "known_error": "In our tests on 74 crystals, 83 quadrupole couplings of various elements lay typically 10% from the measured ones, and within 25% four times in five, though small ones can be far off."}, "notes": ["Spin–orbit coupling is left out, which can move the gradients at and beside Au. In our tests it moved some heavy elements' by next to nothing, and Bi's in Bi₂Se₃ by over half."], "caution": "Some of these results are doubtful; see the notes after them.", "structure": {"cell": {"a": 4.39, "c": 10.209}, "sites": [["La", "2g", 0, 0.5, 0.2522], ["Au", "1a", 0, 0, 0], ["Zn", "1b", 0.5, 0.5, 0], ["Zn", "1c", 0.5, 0.5, 0.5], ["Zn", "1d", 0, 0, 0.5], ["Zn", "2g", 0, 0.5, 0.6251], ["Zn", "2g", 0, 0.5, 0.8659]], "relaxed_in": "r²SCAN", "starting_structure": "a calculated one from the Alexandria database"}, "values": {"sites": null}, "ground_state": {"method": "r²SCAN", "program": "dft", "energy_above_hull_meV_per_atom": 33, "magnetic_order": "none"}, "notes_on_the_results": {"notes": ["The gradients are for atoms at rest. Vzz is the tensor's principal value of largest size, in 10²¹ V/m², and η its asymmetry. C_Q is the size of eQVzz/h, for ¹⁹⁷Au, which has spin 3/2 and Q = +547 mb (Stone, IAEA, INDC(NDS)-0833, 2021). A site's number counts its element's sites in the structure's order. None is given as a value, since a gradient at Au didn't settle.", "The gradient at Au didn't settle, since its Vzz of about +2.21 changes by 0.63 on a coarser mesh of k-points.", "Vzz at other sites: La +5.52, Zn1 −2.53, Zn2 −1.54, Zn3 −1.56, Zn4 +0.68, Zn5 +0.51.", "At another element's site that isn't called unsure, a coarser mesh of k-points may change the gradient by up to a quarter, or by 0.04 × 10²¹ V/m² where it is small."]}, "run_times": {"this_property": ["r²SCAN single point with electric field gradients, 2 runs (10 atoms, 800 eV cutoff): 76 s (968 k-points) and 2.0 min (2,028 k-points) on 16 vCPUs (AMD EPYC)."]}}